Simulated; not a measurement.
{"material": "amorphous SiO₂/largely crystalline HfO₂ with an oxide layer of 75% Sr and 25% Mg", "family": "dipole layers between amorphous silica and largely crystalline hafnia", "design": {"dopant": "Mg", "codopant": "Sr", "share": 75}, "added_cations_1e14_per_cm2": {"Mg": 1.81, "Sr": 5.44}, "method": "Learned potentials made this structure. NEP89 quenched the two films, and PET-MAD relaxed them, and then, with every mass set to 25 u, melted the middle of the stack at 5000 K, held it at 3200 K for 4.5 ps, cooled it to 1400 K in 9 ps and then to 100 K, and relaxed it. r²SCAN at 500 eV (PAW, Γ point, dipole correction) then relaxed it for up to 12 steps, towards 0.12 eV/Å. Atoms tagged 0 stayed where the potentials put them, and those tagged 2 moved as one body. The undoped stacks' and crystalline oxides' values were calculated beforehand in the DFT code, with the same PAW files. A threshold shift is the vacuum step of a blank, which is the same stack with a layer of HfO₂, less this stack's.", "check_against_measurements": "This method missed its check: for six elements, differences between mean shifts were 0.32 V off, where 0.25 was allowed and predicting no change gives 0.44. That supports a large change's direction, and not its size. The other quantities are unchecked. Measured with Sr alone, in other stacks: the most negative of five caps of unknown dose (Kirsch et al., Applied Physics Letters, 2008), whose shifts were 0.25 to 0.6 V in size (Sivasubramani et al., VLSI Symposium 2007).", "limits": "There is no silicon channel, gate metal or fixed charge, and the layer was put at the interface by hand. The potentials have no explicit long-range electrostatics. PET-MAD's energies favour large dipoles more than r²SCAN's do, so it probably exaggerates differences between layers. The slab's free faces can set its gap. The melt's height is fixed by an assumed volume for each oxide, which the added thickness mostly repeats.", "note": "This is one small glass. Its step scatters from glass to glass by 0.6 to 1.2 V, depending on the layer, so only the mean of many is a prediction. A state's shares are as the DFT code divides it among the atoms, and another division would give other shares.", "zero_of_the_shifts": "The blank only adds HfO₂ to HfO₂, which should shift nothing, yet its vacuum step lies 0.26 ± 0.05 V from that of the stack with no layer, for an unknown cause. So the zero of these shifts is unsure by about that much, and those from the blank were mostly more negative than the measured ones.", "threshold_shift_of_all_cells_V": {"mean": -1.016, "standard_error": 0.078, "cells": 127, "mean_from_the_stack_with_no_layer": -0.744}, "r2SCAN": {"vacuum_step_hafnia_less_silica_eV": -1.681, "slab_gap_eV": 3.966, "highest_filled_state_shares": {"Si": 0.0, "O": 0.94, "Hf": 0.04, "Sr": 0.01, "Mg": 0.0}, "lowest_empty_state_shares": {"Si": 0.0, "O": 0.39, "Hf": 0.61, "Sr": 0.0, "Mg": 0.0}, "threshold_shift_V": -0.252, "largest_force_left_eV_per_angstrom": 0.109, "dopants": {"Mg": {"effective_coordination_number": 4.28, "oxygen_bond_angstrom": 2.049, "share_of_its_oxygens_on_Si": 0.78, "share_of_its_oxygens_on_Hf": 0.22}, "Sr": {"effective_coordination_number": 5.12, "oxygen_bond_angstrom": 2.531, "share_of_its_oxygens_on_Si": 0.64, "share_of_its_oxygens_on_Hf": 0.48}}, "Si_O_Si_bridges": 41, "oxygens_on_one_Si": 14, "O_O_bonds": 0}, "structure_from_the_learned_potentials": {"cell_angstrom": [10.5, 10.5, 29.0], "elements": "Si O O O O Si Si O O O Si O Si O O Si Si O Si Si O O O O O O O Si O O Si O O O O O O O Si O Si Si O O Si O Si O O O O Si O O O O Si O O O Si O O Si O O Si O O Si Si Si O Hf Hf O O O O O O O O Hf O Hf O O O O O Hf O Hf O Hf O O O O O Hf Hf O O Hf Hf O O O O O Hf Hf O O O O Hf Hf O O O O Hf Hf O O O O Hf Hf O O Hf Hf O Hf Hf O O O Hf O O O O Sr Sr O Sr O O Sr O Sr Sr O Mg Mg", "tags": "0000010110110111001010101011001011000011011001010110110111100001101001002212221211111122212121211221211122121112221111221221121112222221122122111111111111111111", "positions_angstrom": [[2.89, 8.423, 5.931], [7.888, 6.806, 6.28], [8.286, 2.009, 7.258], [9.665, 8.575, 5.783], [4.387, 8.602, 5.356], [6.18, 3.559, 13.546], [6.776, 9.222, 8.813], [3.66, 2.48, 10.484], [0.73, 4.99, 13.198], [8.072, 8.752, 7.949], [3.948, 0.85, 16.042], [9.363, 3.548, 9.911], [1.938, 3.24, 6.998], [6.964, 0.341, 9.316], [8.246, 6.215, 13.758], [9.364, 5.176, 9.967], [1.843, 8.073, 8.472], [3.144, 2.26, 6.519], [7.464, 5.985, 12.359], [1.388, 6.0, 6.473], [6.378, 2.247, 10.811], [4.971, 0.527, 5.766], [4.38, 10.281, 14.916], [1.742, 9.541, 5.574], [8.289, 5.786, 11.007], [8.966, 5.626, 8.468], [0.26, 5.729, 10.57], [8.853, 7.414, 14.832], [0.643, 9.047, 7.931], [0.4, 2.81, 6.694], [9.992, 2.076, 10.194], [2.182, 4.626, 6.236], [4.271, 8.396, 11.555], [4.714, 3.077, 13.099], [7.006, 9.18, 5.521], [5.868, 2.868, 6.21], [1.496, 6.551, 8.005], [10.315, 5.756, 6.176], [2.6, 8.323, 11.573], [6.309, 8.185, 9.893], [8.16, 8.385, 6.355], [7.402, 1.452, 11.896], [8.919, 1.37, 11.223], [10.125, 0.452, 6.304], [8.85, 5.644, 6.844], [0.99, 2.281, 10.792], [0.329, 9.528, 6.394], [2.1, 8.362, 10.022], [4.987, 1.571, 8.27], [6.453, 4.723, 12.41], [2.135, 6.887, 12.16], [9.874, 1.693, 7.275], [2.235, 9.535, 12.538], [6.464, 7.254, 12.196], [2.157, 7.042, 5.496], [4.82, 5.953, 10.525], [5.389, 7.347, 10.929], [2.406, 4.499, 11.109], [4.095, 0.483, 17.644], [5.635, 9.435, 7.686], [4.702, 1.822, 6.677], [6.578, 3.609, 8.572], [3.113, 8.473, 7.548], [1.301, 5.51, 11.824], [7.434, 2.491, 13.218], [1.97, 3.516, 8.583], [2.25, 3.141, 10.164], [10.328, 1.296, 8.76], [8.047, 4.34, 6.38], [6.26, 1.899, 9.22], [7.188, 3.207, 7.102], [5.518, 9.542, 6.073], [3.499, 1.981, 21.816], [10.498, 0.511, 23.209], [1.894, 7.372, 18.093], [6.994, 1.98, 21.821], [5.243, 4.468, 23.586], [5.249, 6.909, 23.637], [5.291, 8.623, 19.916], [5.25, 9.718, 23.582], [8.767, 6.64, 16.306], [7.085, 3.407, 17.933], [8.583, 8.499, 19.975], [3.572, 10.004, 19.497], [1.934, 0.577, 19.582], [10.489, 4.45, 19.563], [10.495, 4.509, 21.629], [10.493, 7.232, 21.824], [0.003, 9.76, 21.625], [8.863, 0.475, 19.565], [1.751, 9.715, 23.58], [5.243, 7.522, 17.883], [3.496, 4.509, 21.631], [3.299, 4.493, 19.506], [10.496, 1.983, 21.823], [7.175, 4.607, 19.507], [1.81, 8.553, 19.962], [3.496, 7.23, 21.827], [8.744, 4.468, 23.585], [6.99, 0.85, 17.879], [7.0, 7.228, 21.818], [1.524, 2.55, 17.143], [8.576, 7.443, 18.22], [10.244, 3.514, 17.816], [1.75, 1.656, 23.633], [3.499, 0.51, 23.208], [5.395, 2.075, 18.215], [8.742, 6.913, 23.644], [3.898, 6.015, 18.374], [3.376, 3.177, 17.956], [8.806, 1.915, 16.072], [3.502, 9.755, 21.626], [6.997, 5.762, 23.213], [8.745, 3.098, 22.111], [5.249, 3.632, 19.838], [0.026, 8.39, 18.035], [3.459, 8.621, 17.946], [9.004, 5.774, 19.29], [6.995, 0.513, 23.212], [8.746, 8.348, 22.109], [8.749, 3.264, 19.987], [1.744, 4.465, 23.585], [8.75, 9.721, 23.577], [5.168, 7.009, 16.037], [8.838, 1.899, 18.027], [1.746, 8.346, 22.109], [10.411, 7.534, 14.495], [0.176, 0.943, 17.797], [1.682, 3.324, 20.008], [5.244, 1.661, 23.639], [5.245, 3.1, 22.111], [5.249, 8.346, 22.11], [1.74, 6.907, 23.639], [6.997, 9.758, 21.628], [10.492, 5.761, 23.215], [7.012, 9.983, 19.502], [1.512, 5.707, 19.16], [1.747, 3.098, 22.109], [3.493, 5.76, 23.216], [1.549, 4.053, 15.918], [8.744, 1.661, 23.638], [6.997, 4.506, 21.63], [0.236, 10.055, 19.407], [6.7, 6.274, 18.582], [7.016, 8.723, 17.839], [5.028, 2.083, 16.095], [6.365, 4.183, 14.982], [4.139, 4.725, 15.958], [7.196, 0.574, 15.165], [2.361, 1.205, 15.83], [8.656, 4.209, 15.59], [5.286, 0.767, 19.805], [6.646, 0.189, 12.504], [4.117, 0.806, 12.277], [1.999, 7.0, 16.172], [5.628, 8.342, 14.176], [1.535, 9.239, 14.898], [7.945, 8.727, 14.785], [4.56, 4.171, 11.311], [1.038, 5.837, 14.925]]}, "structure_after_r2SCAN": {"cell_angstrom": [10.5, 10.5, 29.0], "elements": "Si O O O O Si Si O O O Si O Si O O Si Si O Si Si O O O O O O O Si O O Si O O O O O O O Si O Si Si O O Si O Si O O O O Si O O O O Si O O O Si O O Si O O Si O O Si Si Si O Hf Hf O O O O O O O O Hf O Hf O O O O O Hf O Hf O Hf O O O O O Hf Hf O O Hf Hf O O O O O Hf Hf O O O O Hf Hf O O O O Hf Hf O O O O Hf Hf O O Hf Hf O Hf Hf O O O Hf O O O O Sr Sr O Sr O O Sr O Sr Sr O Mg Mg", "tags": "0000010110110111001010101011001011000011011001010110110111100001101001002212221211111122212121211221211122121112221111221221121112222221122122111111111111111111", "positions_angstrom": [[2.89, 8.423, 5.931], [7.888, 6.806, 6.28], [8.286, 2.009, 7.258], [9.665, 8.575, 5.783], [4.387, 8.602, 5.356], [6.248, 3.514, 13.461], [6.776, 9.222, 8.813], [3.686, 2.422, 10.44], [0.669, 4.906, 13.091], [8.072, 8.752, 7.949], [4.125, 0.827, 15.801], [9.392, 3.53, 9.907], [1.938, 3.24, 6.998], [6.969, 0.334, 9.313], [8.355, 6.156, 13.612], [9.43, 5.154, 9.923], [1.843, 8.073, 8.472], [3.144, 2.26, 6.519], [7.523, 5.913, 12.257], [1.388, 6.0, 6.473], [6.393, 2.222, 10.794], [4.971, 0.527, 5.766], [4.486, 10.224, 14.697], [1.742, 9.541, 5.574], [8.374, 5.805, 10.932], [8.966, 5.626, 8.468], [0.346, 5.692, 10.476], [9.016, 7.35, 14.628], [0.643, 9.047, 7.931], [0.4, 2.81, 6.694], [10.019, 2.06, 10.189], [2.182, 4.626, 6.236], [4.296, 8.281, 11.505], [4.755, 3.085, 13.052], [7.006, 9.18, 5.521], [5.868, 2.868, 6.21], [1.496, 6.551, 8.005], [10.315, 5.756, 6.176], [2.632, 8.246, 11.558], [6.308, 8.141, 9.846], [8.16, 8.385, 6.355], [7.422, 1.383, 11.834], [8.948, 1.327, 11.193], [10.125, 0.452, 6.304], [8.85, 5.644, 6.844], [1.016, 2.25, 10.789], [0.329, 9.528, 6.394], [2.094, 8.326, 10.025], [4.987, 1.571, 8.27], [6.572, 4.607, 12.266], [2.173, 6.805, 12.15], [9.874, 1.693, 7.275], [2.297, 9.474, 12.509], [6.478, 7.136, 12.098], [2.157, 7.042, 5.496], [4.845, 5.865, 10.414], [5.405, 7.253, 10.841], [2.455, 4.44, 11.098], [4.247, 0.472, 17.401], [5.635, 9.435, 7.686], [4.702, 1.822, 6.677], [6.578, 3.609, 8.572], [3.113, 8.473, 7.548], [1.325, 5.447, 11.762], [7.462, 2.395, 13.174], [1.97, 3.516, 8.583], [2.277, 3.098, 10.146], [10.328, 1.296, 8.76], [8.047, 4.34, 6.38], [6.266, 1.891, 9.203], [7.188, 3.207, 7.102], [5.518, 9.542, 6.073], [3.739, 1.868, 21.531], [10.738, 0.398, 22.924], [2.149, 7.292, 17.846], [7.234, 1.868, 21.536], [5.484, 4.355, 23.301], [5.49, 6.797, 23.352], [5.523, 8.538, 19.642], [5.49, 9.605, 23.298], [9.023, 6.528, 16.079], [7.339, 3.321, 17.655], [8.836, 8.41, 19.701], [3.799, 9.935, 19.231], [2.148, 0.468, 19.379], [10.714, 4.358, 19.286], [10.736, 4.396, 21.344], [10.733, 7.119, 21.539], [0.244, 9.647, 21.34], [9.098, 0.379, 19.289], [1.991, 9.602, 23.295], [5.478, 7.457, 17.645], [3.736, 4.397, 21.346], [3.526, 4.417, 19.229], [10.736, 1.871, 21.538], [7.421, 4.515, 19.222], [2.043, 8.436, 19.686], [3.737, 7.117, 21.542], [8.984, 4.356, 23.3], [7.216, 0.772, 17.618], [7.241, 7.115, 21.533], [1.749, 2.532, 16.898], [8.803, 7.348, 17.966], [10.442, 3.442, 17.534], [1.991, 1.544, 23.348], [3.739, 0.398, 22.923], [5.632, 2.016, 17.945], [8.983, 6.8, 23.359], [4.109, 5.988, 18.152], [3.622, 3.158, 17.652], [9.049, 1.802, 15.806], [3.743, 9.642, 21.341], [7.237, 5.649, 22.928], [8.985, 2.986, 21.826], [5.484, 3.547, 19.546], [0.264, 8.313, 17.751], [3.694, 8.574, 17.669], [9.236, 5.681, 19.024], [7.236, 0.4, 22.927], [8.986, 8.235, 21.824], [8.988, 3.161, 19.71], [1.984, 4.352, 23.3], [8.991, 9.608, 23.292], [5.36, 6.972, 15.805], [9.087, 1.803, 17.754], [1.986, 8.233, 21.824], [10.558, 7.529, 14.259], [0.435, 0.861, 17.542], [1.917, 3.225, 19.701], [5.484, 1.549, 23.354], [5.486, 2.988, 21.826], [5.49, 8.234, 21.825], [1.98, 6.794, 23.354], [7.237, 9.645, 21.343], [10.732, 5.648, 22.93], [7.247, 9.904, 19.229], [1.734, 5.588, 18.834], [1.988, 2.986, 21.824], [3.734, 5.647, 22.931], [1.758, 4.044, 15.701], [8.985, 1.548, 23.353], [7.238, 4.393, 21.345], [0.458, 9.947, 19.137], [6.934, 6.194, 18.325], [7.258, 8.649, 17.573], [5.285, 1.984, 15.831], [6.493, 4.215, 14.849], [4.261, 4.774, 15.692], [7.369, 0.468, 15.025], [2.561, 1.238, 15.549], [8.834, 4.094, 15.292], [5.52, 0.688, 19.524], [6.676, 0.106, 12.415], [4.121, 0.766, 12.252], [2.22, 6.949, 15.921], [5.757, 8.347, 13.985], [1.616, 9.243, 14.84], [8.088, 8.644, 14.622], [4.636, 4.094, 11.216], [1.152, 5.826, 14.742]]}, "run_times": ["melt and quench of 2 cells with the learned potential PET-MAD, 64 runs (160 atoms): 2,063 to 6,401 s each on 4 vCPUs (AMD EPYC, Intel Xeon).", "r²SCAN relaxation, 127 runs (160 atoms): 87 to 799 s each on 16 vCPUs (AMD EPYC, Intel Xeon).", "HSE06 single point, 4 runs (160 atoms): 402 to 529 s each on 16 vCPUs (AMD EPYC)."]}